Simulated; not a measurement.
{"formula": "CaRh3B2", "space_group": "P6/mmm", "property": "vacancy", "of": {"defect": "Rh vacancy", "charge": 0}, "method": {"name": "r²SCAN supercell, relaxed in a fixed cell", "program": "dft", "known_error": "In 25 pure metals the vacancy's energy was 0.3 eV from the measured one on average and up to 1.1 eV off; no alloy or metallic compound was checked, and of magnetic compounds only two oxides, whose O vacancies were 0.3 and 0.9 eV too high."}, "notes": ["It is in a supercell of 54 atoms that repeats every 9.6 Å.", "In the compound the chemical potential of Rh is at most its element's, and wherever it is lower, the vacancy costs less by as much."], "values": {"formation_energy_with_its_atom_put_in_its_element_eV": 2.99, "the_same_with_no_atom_moved_eV": 3.24, "element_as": "fcc Rh (space group Fm-3m)", "change_of_net_moment_muB": 0.0}, "structure": {"cell": {"a": 5.56, "c": 2.914}, "sites": [["Ca", "1a", 0, 0, 0], ["Rh", "3g", 0.5, 0, 0.5], ["B", "2c", "1/3", "2/3", 0]], "relaxed_in": "r²SCAN", "starting_structure": "a measured one from the Crystallography Open Database"}, "ground_state": {"method": "r²SCAN", "program": "dft", "energy_above_hull_meV_per_atom": 0, "magnetic_order": "none"}, "notes_on_the_results": {"notes": ["Relaxing moves the nearest atoms: 4 B by 0.11 Å inwards.", "A learned potential (PET-OMat) gave DFT its first guess, and found no other low minimum by pushing the atoms around this vacancy."]}, "run_times": {"this_property": ["The learned potential PET-OMat, relaxations of a supercell with a vacancy (53 atoms, 1 defect position): 34 s on 16 vCPUs (AMD EPYC).", "r²SCAN relaxation in a fixed cell, 2 runs (25 k-points): 30 s (54 atoms, 4 steps) and 37 s (53 atoms, 5 steps) on 16 vCPUs (Intel Xeon).", "r²SCAN single point, 5 runs: from 11 s (53 atoms, 25 k-points) to 2.0 min (53 atoms, 6×6×6 k-mesh) on 16 vCPUs, summing to 4.6 min.", "r²SCAN single point (6 atoms, 225 k-points): 13 s on 4 vCPUs (Intel Xeon).", "Together these used 1.7 vCPU-hours.", "Its runs, timed or not, include those on the perfect crystal, but not any shared ones behind its element's energy."]}}